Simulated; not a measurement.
{"formula": "YCrI6", "space_group": "C2", "property": "magnetic ground state among collinear orders", "method": {"name": "r²SCAN+U+rVV10 (U = 1 eV on Cr)", "program": "dft", "known_error": "On oxides and halides with a U in our tests, it told rightly whether a magnet has a net moment or is an antiferromagnet in 158 of 184, missed measured ordered moments by 0.3 μB on average, and gave an order to 10 of 11 that really have none. Its competing phases and elements may have used any of our builds. Put on one zero, their energies agreed within 0.13 meV per atom in nine of ten, but about one magnetic run in fifty ended in another state."}, "notes": ["The moments are spins alone, and a site's is that within a sphere whose radius is about 0.4 of its atom's shortest bond.", "A label such as I1 counts that element's sites, in the structure's order.", "The values with spin–orbit coupling rest on a further run, with no atom moved and the spins started along c. All the others leave it out.", "In our tests on five chlorides and bromides, the gap in r²SCAN with a U was up to 1.5 eV too narrow.", "With spin–orbit coupling a gap in r²SCAN+U+rVV10 is usually too narrow, so it needn't be nearer the real one than the gap without."], "caution": "Some of these results are doubtful; see the notes after them.", "structure": {"cell": {"a": 7.235, "b": 12.521, "c": 7.213, "beta": 109.17}, "sites": [["Y", "2a", 0, 0, 0], ["Cr", "2a", 0, 0.3327, 0], ["I", "4c", 0.233, 0.1791, 0.246], ["I", "4c", 0.2303, 0.3317, 0.7613], ["I", "4c", 0.2322, 0.487, 0.2431]], "relaxed_in": "r²SCAN+U+rVV10 (U = 1 eV on Cr)", "starting_structure": "a calculated one from the Open Quantum Materials Database"}, "values": {"magnetic_order": "ferromagnetic", "kind_of_order_is_decided_in_this_method": false, "net_moment_μB_per_formula_unit": 3.0, "magnetisation_T": 0.11, "site_moments_μB": {"Cr": 3.2, "I1": -0.05, "I2": -0.05, "I3": -0.05}, "with_spin_orbit": {"sizes_of_spin_moments_μB": {"Cr": 3.22}, "net_spin_moment_μB_per_formula_unit": 3.02}, "without_it_on_the_same_k_points": {"sizes_of_spin_moments_μB": {"Cr": 3.21}, "net_spin_moment_μB_per_formula_unit": 3.0}, "list_of_orders": [{"order": "parallel spins", "energy_meV_per_magnetic_atom": 0}, {"order": "spins opposed in all of the Cr–Cr pairs at 7.21 Å and none at 7.23 Å", "energy_meV_per_magnetic_atom": 0.2}, {"order": "spins opposed in none of the Cr–Cr pairs at 7.21 Å and 2/3 at 7.23 Å", "energy_meV_per_magnetic_atom": 1.4}, {"order": "spins opposed in half of the Cr–Cr pairs at 7.21 Å and 1/3 at 7.23 Å", "energy_meV_per_magnetic_atom": 1.5}]}, "ground_state": {"method": "r²SCAN+U+rVV10", "program": "dft", "energy_above_hull_meV_per_atom": 28}, "notes_on_the_results": {"notes": ["By their coarse meshes of k-points, the list's energies can be several meV off.", "The magnetic order is undecided, since the lowest states are too close to rank with confidence. One of them has opposed spins and no net moment, and the values are for another.", "This is the lowest state found from seven collinear starts. The list's distances and energies, per Cr, are from rougher runs with fewer k-points, on the structure relaxed from parallel spins. With the full k-points, and relaxed only where that promised a gain, the best other state lies 0.2 meV per Cr higher. The gap depends on the order: in r²SCAN+U+rVV10 and on the same k-points, another state, with opposed spins and no net moment, has a gap that is 0.19 eV wider. The list leaves out further states, from +2.8 up."]}}